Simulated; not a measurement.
{"material": "TaGa3", "space_group": "I4/mmm (139)", "method": "Plane-wave PAW DFT in our DFT code, on a perfect, fully ordered crystal, which may really be disordered, or stable only at another pressure or temperature. The main method, r²SCAN, relaxed it at 0 K within its space group, and searched its primitive cell for a lower electronic or magnetic state. Its Fermi surface is in r²SCAN, PBEsol, LAK (the meta-GGA of Lebeda, Aschebrock and Kümmel), HSE06 and r²SCAN with spin–orbit coupling, all from that structure and any moments, with no further search. Spin–orbit coupling is left out unless it's named. The interpolated bands were cut into sheets at a row of energies, for a thermal mean at 295 K, and Chambers's formula was summed over the electrons' semiclassical orbits on them, without magnetic breakdown. Except in any section on phonons, the scattering isn't calculated. Every state is assumed to have either the same mean free path λ or the same relaxation time, whose size then cancels from the weak-field Hall coefficient. In r²SCAN and PBEsol the sheets are the program's coarser ones, since the run with the usual ones failed. The Hall tensors for assumed scattering in r²SCAN and PBEsol, at 295 K, and any bands' parts of them, come instead from further runs, in which our own code summed the weak-field limit of Chambers's formula over the sheets' triangles, with no orbits. Those sheets were cut at the usual accuracy, though in PBEsol without the program's optional refinement.", "definitions": "The Hall tensor R is that of E = (R B) × J, and is negative for electrons. Its mean is a third of its trace. The Hall density is 1/|eR|, from that mean, and counts the carriers only for a single round pocket. ρλ is the resistivity times an equal path, and its mean is that of the mean conductivity. The Hall mobility is the size of the mean R over the mean resistivity, so in an anisotropic metal it mixes directions. It's left out where the anisotropy is extreme, or puts it above the mobility for every choice of axes. The ballistic conductance is per area of the named plane. x lies along a, y in the plane of a and b, and z at right angles to both.", "tests": "Our tests, as shares of a Hall tensor's largest component (or of 0.5e-10 m³/C, if that is more), for assumed scattering: in the main method, finer meshes and sheets moved about 4,000 metals' tensors at 0 K by a median 0.3%, about one in 100 by over 10%, and the worst by 56%. Our own sum over the triangles stands in for the orbits where the usual sheets failed, where ρλ differs over tenfold between directions, or where the tensors at 0 and 295 K lie very far apart. In PBEsol, VASP with BoltzTraP2 repeated 131 cells of up to 8 atoms within a median 2.5% for equal paths and 5% for equal times, though a tenth were over about 20% off, and the worst 73%. The finer settings moved the mean transverse magnetoresistance at 100 T nm by a median 0.3% of itself and up to 20%, where it's over 0.001%. HSE06's k-mesh is twice as coarse as the others', and neither it nor the phonons' meshes were tested.", "lab_check": "Our Hall coefficients missed their lab check, which was fixed beforehand for equal paths. In 15 nonmagnetic compounds at room temperature, two of them silicides and none an aluminide, the main method's differed from the measured ones by a median 59%, with one sign wrong, and 5 of 14 elements' signs were wrong too. For equal times the compounds' differed by 57%, with no sign wrong. With the phonons' own scattering they differed by 39%, with no sign wrong, in the 14 that gave a value. Most of the measurements are of films or were read off figures, and three doubtful ones were left out. Other studies of three of our worst misses, which we looked for only afterwards, differ from those used by up to tenfold and lie nearer to ours, so these figures may overstate our errors up to twofold.", "series": ["The Ga–Ta system: Hall coefficients", "Crystals in I4/mmm with 1+2 Ga and 1 X in the primitive cell: Hall coefficients", "Crystals in I4/mmm with 1 Ta and 1+2 X in the primitive cell: Hall coefficients"], "doubts": ["Some of these results are doubtful; see the notes after them."], "with_the_phonons'_scattering": {"method": "The linearised Boltzmann equation was solved at 295 K, at each functional's own 0 K lattice and without spin–orbit coupling, with harmonic phonons and their couplings from density-functional perturbation theory. It leaves out thermal expansion, anharmonicity, defects and all other scattering. The mean free path is ρλ over the resistivity, averaged over three axes.", "by_method": {"r²SCAN": {"Hall_coefficient_1e-10_m3_C": {"field along a": -17.6, "field along c": 68.0, "mean": 10.9}, "resistivity_uohm_cm": {"along a": 25.6, "along c": 30.3, "mean": 27.0}, "mean_free_path_nm": 16.4, "Hall_mobility_cm2_V_s": 40.0, "cell_lengths_A": [3.789, 3.789, 8.667]}, "PBEsol": {"Hall_coefficient_1e-10_m3_C": {"field along a": -15.5, "field along c": 46.9, "mean": 5.28}, "resistivity_uohm_cm": {"along a": 27.0, "along c": 29.7, "mean": 27.8}, "mean_free_path_nm": 13.0, "Hall_mobility_cm2_V_s": 19.0, "cell_lengths_A": [3.777, 3.777, 8.636]}, "RPBE": {"Hall_coefficient_1e-10_m3_C": {"field along a": -18.0, "field along c": 36.0, "mean": 0.009}, "resistivity_uohm_cm": {"along a": 32.5, "along c": 36.7, "mean": 33.8}, "mean_free_path_nm": 10.0, "cell_lengths_A": [3.862, 3.862, 8.819]}}, "the_resistivity's_lab_check": "This method missed its lab check. At room temperature the main method differed from the measured phonon-limited resistivities of 10 compounds by a factor of 1.6 on average (7 too low). Studies of one compound can differ by 70%. It differed from 16 less certain values, most of which include defects' resistance, by a factor of 1.9 on average (15 too low)."}, "Hall_coefficient_at_295_K_for_assumed_scattering_1e-10_m3_C": {"r²SCAN": {"equal_mean_free_paths": {"field along a": -16.2, "field along c": 16.1, "mean": -5.42}, "equal_relaxation_times": {"field along a": -23.3, "field along c": 36.3, "mean": -3.42}}, "PBEsol": {"equal_mean_free_paths": {"field along a": -15.9, "field along c": 2.76, "mean": -9.67}, "equal_relaxation_times": {"field along a": -22.2, "field along c": 14.2, "mean": -10.0}}, "LAK": {"equal_mean_free_paths": {"field along a": -13.3, "field along c": 25.1, "mean": -0.472}, "equal_relaxation_times": {"field along a": -21.1, "field along c": 51.2, "mean": 2.98}}, "HSE06": {"equal_mean_free_paths": {"field along a": -14.9, "field along c": 30.1, "mean": 0.122}, "equal_relaxation_times": {"field along a": -26.7, "field along c": 51.9, "mean": -0.486}}, "r²SCAN with spin–orbit coupling": {"equal_mean_free_paths": {"field along a": -34.6, "field along c": 14.3, "mean": -18.3}, "equal_relaxation_times": {"field along a": -35.7, "field along c": 54.2, "mean": -5.71}}}, "its_mean_for_equal_paths": {"sign": "The methods disagree on its sign.", "range_across_methods_1e-10_m3_C": 18.4, "as_percent_of_their_mean_size": 270.0, "equal_times_give_the_opposite_sign_in": ["LAK", "HSE06"]}, "by_band_in_r²SCAN_for_equal_paths": {"about": "The bands near the Fermi level, upwards in energy, but for those with next to no part. Two that a screw axis sticks together on a face of the zone count as one.", "bands": [{"percent_of_the_conductivity": 45.5, "part_of_the_mean_Hall_coefficient_1e-10_m3_C": 16.3}, {"percent_of_the_conductivity": 54.5, "part_of_the_mean_Hall_coefficient_1e-10_m3_C": -21.8}]}, "magnetoresistance": {"about": "The rise of the resistivity in a field, in % and to no finer than 0.001, for equal paths. It depends only on the field times the path. A mean is over fields and currents along x, y and z. These values have no lab check.", "transverse_mean": {"r²SCAN": {"100 T nm": 3.8, "1000 T nm": 97.0}, "PBEsol": {"100 T nm": 4.4, "1000 T nm": 110.0}, "LAK": {"100 T nm": 3.4, "1000 T nm": 90.0}, "HSE06": {"100 T nm": 3.2, "1000 T nm": 79.0}, "r²SCAN with spin–orbit coupling": {"100 T nm": 3.5, "1000 T nm": 120.0}}, "longitudinal_mean": {"r²SCAN": {"100 T nm": 1.2, "1000 T nm": 11.0}, "PBEsol": {"100 T nm": 1.7, "1000 T nm": 18.0}, "LAK": {"100 T nm": 0.91, "1000 T nm": 9.5}, "HSE06": {"100 T nm": 0.78, "1000 T nm": 7.0}, "r²SCAN with spin–orbit coupling": {"100 T nm": 1.2, "1000 T nm": 16.0}}, "in_r²SCAN_at_100_T_nm": {"field along x": {"current along x": 1.3, "current along y": 3.1, "current along z": 5.8}, "field along y": {"current along x": 3.1, "current along y": 1.3, "current along z": 5.8}, "field along z": {"current along x": 2.5, "current along y": 2.5, "current along z": 0.98}}}, "Fermi_surface": {"r²SCAN": {"rho_lambda_1e-16_ohm_m2": {"along a": 47.2, "along c": 37.1, "mean": 43.3}, "mean_speed_1e5_m_s": 5.36, "ballistic_conductance_1e15_S_m2": {"(001)": 0.181, "(100)": 0.163, "(110)": 0.16, "(101)": 0.17, "(111)": 0.164}}, "PBEsol": {"rho_lambda_1e-16_ohm_m2": {"along a": 38.0, "along c": 30.1, "mean": 34.9}, "mean_speed_1e5_m_s": 5.28, "ballistic_conductance_1e15_S_m2": {"(001)": 0.224, "(100)": 0.204, "(110)": 0.198, "(101)": 0.211, "(111)": 0.204}}, "LAK": {"rho_lambda_1e-16_ohm_m2": {"along a": 50.4, "along c": 39.1, "mean": 46.0}, "mean_speed_1e5_m_s": 5.41, "ballistic_conductance_1e15_S_m2": {"(001)": 0.172, "(100)": 0.154, "(110)": 0.151, "(101)": 0.16, "(111)": 0.155}}, "HSE06": {"rho_lambda_1e-16_ohm_m2": {"along a": 53.9, "along c": 48.0, "mean": 51.8}, "mean_speed_1e5_m_s": 6.24, "ballistic_conductance_1e15_S_m2": {"(001)": 0.142, "(100)": 0.141, "(110)": 0.138, "(101)": 0.144, "(111)": 0.14}}, "r²SCAN with spin–orbit coupling": {"rho_lambda_1e-16_ohm_m2": {"along a": 56.4, "along c": 54.8, "mean": 55.9}, "mean_speed_1e5_m_s": 4.79, "ballistic_conductance_1e15_S_m2": {"(001)": 0.126, "(100)": 0.134, "(110)": 0.129, "(101)": 0.136, "(111)": 0.131}}}, "at_0_K": {"Hall_coefficient_1e-10_m3_C": {"r²SCAN": {"equal_mean_free_paths": {"field along a": -17.3, "field along c": 16.0, "mean": -6.2}, "equal_relaxation_times": {"field along a": -23.3, "field along c": 37.1, "mean": -3.19}}, "LAK": {"equal_mean_free_paths": {"field along a": -14.4, "field along c": 26.6, "mean": -0.751}, "equal_relaxation_times": {"field along a": -21.0, "field along c": 53.3, "mean": 3.76}}, "HSE06": {"equal_mean_free_paths": {"field along a": -15.2, "field along c": 29.9, "mean": -0.166}, "equal_relaxation_times": {"field along a": -27.1, "field along c": 52.1, "mean": -0.678}}, "r²SCAN with spin–orbit coupling": {"equal_mean_free_paths": {"field along a": -40.6, "field along c": 15.5, "mean": -21.9}, "equal_relaxation_times": {"field along a": -40.1, "field along c": 61.7, "mean": -6.16}}}, "largest_change_of_a_component_with_finer_meshes_and_sheets_in_r²SCAN": {"equal_mean_free_paths": {"1e-10_m3_C": 0.034, "percent_of_the_largest_component": 0.2}, "equal_relaxation_times": {"1e-10_m3_C": 0.018, "percent_of_the_largest_component": 0.0}}}, "copper_calculated_likewise": {"Hall_coefficient_at_295_K_1e-10_m3_C": {"with_the_phonons'_scattering": {"r²SCAN": -0.399, "PBEsol": -0.389, "RPBE": -0.477}, "equal_mean_free_paths": {"r²SCAN": -0.357, "PBEsol": -0.358, "LAK": -0.35, "HSE06": -0.375}, "equal_relaxation_times": {"r²SCAN": -0.452, "PBEsol": -0.453, "LAK": -0.444, "HSE06": -0.472}}, "transverse_magnetoresistance_at_100_T_nm_percent": {"r²SCAN": 0.027, "PBEsol": 0.027, "LAK": 0.027, "HSE06": 0.028}}, "structure_in_r²SCAN": {"conventional_cell": {"lengths_A": [3.7892, 3.7892, 8.6671], "angles_deg": [90.0, 90.0, 90.0]}, "primitive_vectors_A": [[-1.8946, 1.8946, 4.3336], [1.8946, -1.8946, 4.3336], [1.8946, 1.8946, -4.3336]], "fractional_sites": [["Ta", 0.0, 0.0, 0.0], ["Ga", 0.5, 0.5, 0.0], ["Ga", 0.75, 0.25, 0.5], ["Ga", 0.25, 0.75, 0.5]]}, "notes_on_the_results": {"doubts": ["The mean Hall coefficient's sign depends on the scattering: r²SCAN's for equal paths is the opposite of that for the phonons' own scattering in r²SCAN and PBEsol, and so may be wrong.", "In r²SCAN its bands' parts of the mean Hall coefficient for equal paths nearly cancel, so unequal scattering could change even its sign."]}, "run_times": ["r²SCAN relaxation of the crystal, with a search for lower electronic states, in our DFT code (4 atoms): 389 s on 32 vCPUs (Intel Xeon).", "r²SCAN Fermi sheets at 295 K, with their orbits in a magnetic field, in our DFT code, in which at least one calculation stopped for want of memory: 33 s on 16 vCPUs (AMD EPYC).", "r²SCAN Fermi sheets at 295 K, with their orbits in a magnetic field, in our DFT code (4 atoms): 45 s on 16 vCPUs (AMD EPYC).", "r²SCAN Fermi sheets at 0 K, with their orbits in a magnetic field, in our DFT code, 2 runs (4 atoms): 18 to 70 s each on 16 vCPUs (AMD EPYC, Intel Xeon).", "PBEsol Fermi sheets at 295 K, with their orbits in a magnetic field, in our DFT code, in which at least one calculation stopped for want of memory: 22 s on 16 vCPUs (AMD EPYC).", "PBEsol Fermi sheets at 295 K, with their orbits in a magnetic field, in our DFT code (4 atoms): 45 s on 16 vCPUs (Intel Xeon).", "LAK Fermi sheets at 295 K, with their orbits in a magnetic field, in our DFT code (4 atoms): 158 s on 16 vCPUs (Intel Xeon).", "LAK Fermi sheets at 0 K, with their orbits in a magnetic field, in our DFT code (4 atoms): 17 s on 16 vCPUs (AMD EPYC).", "HSE06 Fermi sheets at 295 K, with their orbits in a magnetic field, in our DFT code (4 atoms): 142 s on 16 vCPUs (Intel Xeon).", "HSE06 Fermi sheets at 0 K, with their orbits in a magnetic field, in our DFT code (4 atoms): 39 s on 16 vCPUs (Intel Xeon).", "r²SCAN with spin–orbit coupling Fermi sheets at 295 K, with their orbits in a magnetic field, in our DFT code (4 atoms): 116 s on 16 vCPUs (AMD EPYC).", "r²SCAN with spin–orbit coupling Fermi sheets at 0 K, with their orbits in a magnetic field, in our DFT code (4 atoms): 53 s on 16 vCPUs (Intel Xeon).", "r²SCAN phonons and their Hall coefficient, in our DFT code (4 atoms): 3,614 s on 32 vCPUs (Intel Xeon).", "PBEsol relaxation of the crystal, with a search for lower electronic states, in our DFT code (4 atoms): 150 s on 32 vCPUs (AMD EPYC).", "PBEsol phonons and their Hall coefficient, in our DFT code (4 atoms): 2,751 s on 32 vCPUs (AMD EPYC 9755).", "RPBE relaxation of the crystal, with a search for lower electronic states, in our DFT code (4 atoms): 310 s on 32 vCPUs (Intel Xeon).", "RPBE phonons and their Hall coefficient, in our DFT code (4 atoms): 2,159 s on 32 vCPUs (AMD EPYC 9755).", "r²SCAN Fermi sheets at 295 K, for the sum over their triangles, in our DFT code (4 atoms): 155 s on 16 vCPUs (Intel Xeon).", "PBEsol Fermi sheets at 295 K, for the sum over their triangles, in our DFT code (4 atoms): 27 s on 16 vCPUs (Intel Xeon)."]}